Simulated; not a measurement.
{"formula": "Ta4RuC2", "space_group": "Cmcm", "property": "plasma frequency and Fermi velocity", "method": {"name": "r²SCAN", "program": "The DFT code and BoltzTraP2 26.3.1", "known_error": "In our tests on 28 metals, its plasma frequencies missed the measured ones by 13% in the median and were mostly too high, most of all in the magnets Fe and FeSn, at 1.7 and 2.6 times the measured."}, "notes": ["BoltzTraP2 interpolated the bands from 510 irreducible k-points. The sums over the Fermi surface are at 300 K, without spin–orbit coupling. The plasma frequency is Drude's, unscreened. All electrons are taken to have one mean free path λ, which isn't calculated. Correlations that make electrons heavier are left out."], "structure": {"cell": {"a": 3.142, "b": 10.841, "c": 11.327}, "sites": [["Ta", "4a", 0, 0, 0], ["Ta", "4c", 0, 0.4177, 0.25], ["Ta", "8f", 0, 0.267, 0.6078], ["Ru", "4c", 0, 0.1045, 0.25], ["C", "8f", 0, 0.3655, 0.0604]], "relaxed_in": "r²SCAN", "starting_structure": "a calculated one from the Alexandria database"}, "values": {"plasma_frequency_eV": 3.92, "rms_fermi_velocity_1e5_m_per_s": 4.36, "resistivity_times_mean_free_path_1e-16_ohm_m2": 14.9, "lowest_plasma_frequency_eV": 3.29, "highest_plasma_frequency_eV": 4.37, "resistivity_times_mean_free_path_along_best_axis_1e-16_ohm_m2": 12.5, "resistivity_times_mean_free_path_along_worst_axis_1e-16_ohm_m2": 21.3}, "ground_state": {"method": "r²SCAN", "program": "dft", "energy_above_hull_meV_per_atom": 70, "magnetic_order": "none"}, "notes_on_the_results": {"notes": ["The plasma frequency is 4.37 eV along a, 4.02 along b and 3.29 along c, with a root mean square of 3.92. On their own k-mesh, these sums have 0.42 states per eV and atom at the Fermi level.", "The resistivity times λ is 12.5 × 10⁻¹⁶ Ω m² along a, 13.5 along b and 21.3 along c, with a harmonic mean of 14.9."]}, "run_times": {"this_property": ["r²SCAN single point with band energies, 5 runs (14 atoms, 240 k-points): from 12 s (bands at 96 k-points) to 19 s (bands at 320 k-points) on 16 vCPUs, summing to 81 s.", "BoltzTraP2, band interpolation and Boltzmann transport, 3 runs (14 atoms): from 4 s (7 bands, 96 irreducible k-points) to 6 s (8 bands, 510 irreducible k-points) on 4 vCPUs (Intel Xeon), summing to 14 s.", "Together these used 23 vCPU-minutes."]}}